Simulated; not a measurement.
{"formula": "Au2PdSn", "space_group": "I-4m2", "property": "Mössbauer parameters", "of": {"nucleus": "197Au"}, "method": {"name": "r²SCAN", "program": "dft", "known_error": "Those of linear gold(I) were 11 to 38% too small, and those of square-planar gold(III) up to 1.9 mm/s off, most of all where the measured one is near zero."}, "notes": ["Spin–orbit coupling is left out, which can move the gradients at and beside Au and Sn. In our tests it moved some heavy elements' by next to nothing, and Bi's in Bi₂Se₃ by over half."], "caution": "The crystal's structure or ground state is in some doubt; see the notes after the results.", "structure": {"cell": {"a": 4.119, "c": 8.41}, "sites": [["Au", "2a", 0, 0, 0], ["Au", "2c", 0, 0.5, 0.25], ["Pd", "2b", 0, 0, 0.5], ["Sn", "2d", 0, 0.5, 0.75]], "relaxed_in": "r²SCAN", "starting_structure": "a calculated one from the Alexandria database"}, "values": {"sites": {"Au1": {"isomer_shift_mm_per_s": null, "quadrupole_splitting_mm_per_s": 0.8, "Vzz_1e21_V_per_m2": 7.5, "asymmetry": 0, "Vzz_axis": "along c"}, "Au2": {"isomer_shift_mm_per_s": null, "quadrupole_splitting_mm_per_s": -1.45, "Vzz_1e21_V_per_m2": -13.7, "asymmetry": 0, "Vzz_axis": "along c"}}}, "ground_state": {"method": "r²SCAN", "program": "dft", "energy_above_hull_meV_per_atom": 85, "magnetic_order": "none"}, "notes_on_the_results": {"notes": ["The parameters are for atoms at rest. Velocities are for the γ ray of 77.3 keV. The splitting has the sign of eQVzz, for the ground level's tabulated quadrupole moment Q of +547 mb (Stone, IAEA, INDC(NDS)-0833, 2021). A site's number counts its element's sites in the structure's order.", "At Au1 the isomer shift comes out as +0.57 mm/s.", "At Au2 the isomer shift comes out as +0.58 mm/s.", "By Löwdin's projections in the DFT code, Au1's d orbitals hold 9.71 electrons, and dxy + dx²−y² − (dxz + dyz)/2 − dz² is +0.02, with z along the axis of Vzz; Au2's d orbitals hold 9.71 electrons, and dxy + dx²−y² − (dxz + dyz)/2 − dz² is −0.05, with z along the axis of Vzz. These counts move charge from anions to cations, so they compare only between sites with like neighbours, and to about 0.03 electron. A positive imbalance makes Vzz more positive, but uneven p orbitals, which aren't counted, often outweigh it.", "The isomer shift is against a source in Pt, from the density at the nucleus by a straight line that is fitted to the measured shifts of 12 sites. It misses those by nearly a fifth of their range, so the shift isn't given as a value.", "The remaining notes are on the crystal's structure and ground state.", "The crystal's relaxation moved far from the starting structure."]}, "run_times": {"this_property": ["r²SCAN single point with electric field gradients (4 atoms, 16,000 k-points): 3.0 min on 4 vCPUs (Intel Xeon).", "r²SCAN single point with electric field gradients on a coarser k-mesh as a check (4 atoms, 5,488 k-points): 94 s on 4 vCPUs (Intel Xeon).", "r²SCAN single point (4 atoms, 3,200 k-points): 77 s on 4 vCPUs (Intel Xeon).", "Together these used 23 vCPU-minutes."]}}